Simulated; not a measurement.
{"formula": "Ti2Pd8P", "space_group": "Immm", "property": "orbital make-up of the electronic states", "method": {"name": "r²SCAN, with Löwdin's projections of the states", "program": "our DFT code", "known_error": "In our tests on 61 crystals, our DFT code and VASP agreed within 0.05 eV on a centre and 1 point on a share nine times in ten, but another choice of orbitals often changes a share by 10 to 60% of itself, and typically moves a centre by 0.1 eV, or by 0.3 for an early metal's d and 0.7 for a metal's p."}, "notes": ["Our DFT code projects the states on free atoms' orbitals, made orthogonal by Löwdin's method, and our own script averages over energy, so counts and shares are approximate.", "A shell's centre is the mean energy of the middle 80% of its filled states, over all its element's atoms, and its marks are the means around their 10% and 90% points. Its count includes its share of the bonds, so a formally empty shell has one too.", "Energies are from the Fermi level, and states are counted down to −12 eV, or −17 for Ti 3d and P 3p. A shell may have gaps between its marks, so its centre is a mean and needn't be a level. Weight in a distant band can pull a mark far out, and the centre too.", "Densities of states are of both spins, and are converged to about 5%, except beside narrow peaks and in dips. Those at the Fermi level are averaged over about 0.1 eV, so beside a steep edge they take in its tail.", "The rest of the states lies in shells that aren't named, such as most elements' outer s, or in no orbital, as between the atoms. Most metals' empty p shells aren't projected on, so their neighbours' counts and shares take in part of that weight."], "values": {"filled_shells": {"Ti 3d": {"electrons_per_atom": 2.6, "centre_eV": -2.6, "lower_mark_eV": -5.1, "upper_mark_eV": -0.5}, "Pd 4d": {"electrons_per_atom": 9.2, "centre_eV": -3.52, "lower_mark_eV": -5.5, "upper_mark_eV": -1.6}, "P 3p": {"electrons_per_atom": 3.5, "centre_eV": -5.43, "lower_mark_eV": -7.2, "upper_mark_eV": -1.2}}, "states_at_the_fermi_level_per_eV_per_atom": 0.31, "mean_states_per_eV_per_atom_in_ranges_from_the_fermi_level": {"−1.5 to 0 eV": 0.59, "−0.3 to 0 eV": 0.34, "0 to 0.3 eV": 0.42, "0 to 1.5 eV": 0.97}, "shares_at_the_fermi_level_percent": {"Ti 3d": 35, "Pd 4d": 31, "P 3p": 4, "the rest": 30}, "states_at_the_fermi_level_per_eV_per_atom_of_its_element": {"Ti 3d": 0.59, "Pd 4d": 0.13, "P 3p": 0.15}}, "structure": {"cell": {"a": 4.467, "b": 5.548, "c": 13.313}, "sites": [["Ti", "4i", 0, 0, 0.1899], ["Pd", "4g", 0, 0.2505, 0], ["Pd", "4j", 0.5, 0, 0.3078], ["Pd", "8l", 0, 0.2581, 0.3683], ["P", "2c", 0.5, 0.5, 0]], "relaxed_in": "r²SCAN", "starting_structure": "a calculated one from the Alexandria database"}, "ground_state": {"method": "r²SCAN", "program": "our DFT code", "energy_above_hull_meV_per_atom": 41, "magnetic_order": "none"}, "notes_on_the_results": {"notes": ["Within 1.5 eV of the Fermi level the density of states, per eV and atom and averaged over about 0.1 eV, is highest (1.58) at +1.30 eV. Within 1.5 eV of the Fermi level it is lowest (0.24) at −0.35 eV."]}, "run_times": {"this_property": ["Our DFT code, r²SCAN single point with density of states (11 atoms, 9×9×9 k-mesh, 16×16×16 k-mesh for the density of states): 81 s on 16 vCPUs (Intel Xeon)."]}}